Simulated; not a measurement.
{"formula": "La3InTe2", "space_group": "Immm", "property": "surface energy and work function", "of": {"face": "(0 0 1)", "termination": "LaTe, with LaIn at 2.36 Å beneath it as cut"}, "method": {"name": "r²SCAN+rVV10 on a slab", "program": "dft", "known_error": "In our r²SCAN tests, work functions were 0.2 eV too low on average and up to 0.7 (37 faces of 16 crystals), and five elements' mean surface energies within 21% of measurement; compounds' are untested."}, "notes": ["The surface stress is rough: in our test on one face of a metal, it went from 0.8 to 1.9 N/m with the mesh and the thickness.", "The cut breaks 13.7 La–Te (3.25 Å) bonds per nm², for the two new faces together.", "The slab is bare and stoichiometric. A learned potential (PET-OMat) chose its cut and starting positions, from which r²SCAN+rVV10 relaxed it. A reconstruction may have been missed, and no other thickness was tried.", "The values leave out spin–orbit coupling."], "values": {"surface_energy_J_per_m2": 0.86, "work_function_eV": 3.02, "tensile_surface_stress_averaged_over_directions_N_per_m": 0.3, "outer_atoms_move_out_from_slab_middle_A": {"Te": 0.06, "La": -0.2}}, "structure": {"cell": {"a": 4.497, "b": 6.496, "c": 14.111}, "sites": [["La", "2a", 0, 0, 0], ["La", "4i", 0, 0, 0.3338], ["In", "2d", 0.5, 0, 0.5], ["Te", "4j", 0.5, 0, 0.1677]], "relaxed_in": "r²SCAN+rVV10", "starting_structure": "a calculated one from the Alexandria database", "slab": {"atoms": 12, "thickness_A": 14.1, "surface_cell": {"a": 4.5, "b": 6.5, "gamma": 90.0}}}, "ground_state": {"method": "r²SCAN+rVV10", "program": "dft", "energy_above_hull_meV_per_atom": 26, "magnetic_order": "none"}, "run_times": {"this_property": ["The learned potential PET-OMat, first guess at the structure, which DFT may not use (6 atoms): 7 s on 4 vCPUs (Intel Xeon).", "The learned potential PET-OMat, screening and relaxations of candidate slabs, 3 runs (at most 112 atoms): from 33 s (1 face) to 3.8 min (14 faces) on 16 vCPUs, summing to 5.0 min.", "r²SCAN+rVV10 relaxation in a fixed cell, 4 runs (cell with vacuum): from 11 s (12 atoms, 54 k-points, 4 steps) to 2.2 min (36 atoms, 25 k-points, 5 steps) on 16 vCPUs, summing to 4.9 min.", "r²SCAN+rVV10 single point, 7 runs: from 10 s (12 atoms, 117 k-points, cell with vacuum) to 2.4 min (36 atoms, 49 k-points, cell with vacuum) on 16 vCPUs, summing to 7.6 min.", "r²SCAN+rVV10 single point (6 atoms, 1,620 k-points): 86 s on 4 vCPUs (AMD EPYC).", "Together these used 4.8 vCPU-hours.", "These runs were for 4 cuts of its faces together."]}}